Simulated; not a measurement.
{"material": "amorphous SiO₂/largely crystalline HfO₂ with an oxide layer of 75% Nd and 25% Mo", "family": "dipole layers between amorphous silica and largely crystalline hafnia", "design": {"dopant": "Nd", "codopant": "Mo", "share": 25}, "added_cations_1e14_per_cm2": {"Mo": 1.81, "Nd": 5.44}, "method": "Learned potentials made this structure. NEP89 quenched the two films, and PET-MAD relaxed them, and then, with every mass set to 25 u, melted the middle of the stack at 5000 K, held it at 3200 K for 4.5 ps, cooled it to 1400 K in 9 ps and then to 100 K, and relaxed it. r²SCAN in our DFT code at 500 eV (PAW, Γ point, dipole correction) then relaxed it for up to 12 steps, towards 0.12 eV/Å. Atoms tagged 0 stayed where the potentials put them, and those tagged 2 moved as one body. The undoped stacks' and crystalline oxides' values were calculated beforehand in our DFT code, with the same PAW files. A threshold shift is the vacuum step of a blank, which is the same stack with a layer of HfO₂, less this stack's. The learned potential is poor for open 4f shells, so it melted La in place of Nd, and only the DFT relaxation tells the two apart. There Nd is trivalent, with its 4f electrons held in the core, so their levels are left out of the gap.", "check_against_measurements": "This method missed its check: for six elements, differences between mean shifts were 0.32 V off, where 0.25 was allowed and predicting no change gives 0.44. That supports a large change's direction, and not its size. The other quantities are unchecked. No measured shift was compared for Mo. No measured shift was compared for Nd.", "limits": "There is no silicon channel, gate metal or fixed charge, and the layer was put at the interface by hand. The potentials have no explicit long-range electrostatics. PET-MAD's energies favour large dipoles more than r²SCAN's do, so it probably exaggerates differences between layers. The slab's free faces can set its gap. The melt's height is fixed by an assumed volume for each oxide, which the added thickness mostly repeats.", "note": "This is one small glass. Its step scatters from glass to glass by 0.6 to 1.2 V, depending on the layer, so only the mean of many is a prediction. A state's shares are as our DFT code divides it among the atoms, and another division would give other shares.", "caution": "Some of these results are doubtful; see the notes after them.", "zero_of_the_shifts": "The blank only adds HfO₂ to HfO₂, which should shift nothing, yet its vacuum step lies 0.26 ± 0.05 V from that of the stack with no layer, for an unknown cause. So the zero of these shifts is unsure by about that much, and those from the blank were mostly more negative than the measured ones.", "threshold_shift_of_all_cells_V": {"mean": -0.444, "standard_error": 0.076, "cells": 126, "mean_from_the_stack_with_no_layer": -0.181}, "r2SCAN": {"vacuum_step_hafnia_less_silica_eV": -2.071, "slab_gap_eV": 2.593, "highest_filled_state_shares": {"O": 0.95, "Si": 0.04, "Hf": 0.0, "Nd": 0.01, "Mo": 0.0}, "lowest_empty_state_shares": {"O": 0.41, "Si": 0.0, "Hf": 0.01, "Nd": 0.03, "Mo": 0.55}, "threshold_shift_V": 1.155, "largest_force_left_eV_per_angstrom": 0.061, "dopants": {"Mo": {"effective_coordination_number": 3.98, "oxygen_bond_angstrom": 1.782, "share_of_its_oxygens_on_Si": 0.0, "share_of_its_oxygens_on_Hf": 0.25}, "Nd": {"effective_coordination_number": 5.1, "oxygen_bond_angstrom": 2.362, "share_of_its_oxygens_on_Si": 0.45, "share_of_its_oxygens_on_Hf": 0.41}}, "Si_O_Si_bridges": 40, "oxygens_on_one_Si": 16, "O_O_bonds": 0}, "structure_from_the_learned_potentials": {"cell_angstrom": [10.5, 10.5, 30.0], "elements": "O O O O O O O O O O Si O O Si O Si O Si Si Si O O Si O Si Si O O O O O O O O O Si Si Si Si O O O O Si Si Si Si O O O O O O Si O Si Si Si O Si Si O O O Si O O O O O O O O O Hf O O Hf O O O O Hf Hf O Hf Hf O O O O O O O Hf Hf Hf O O O Hf O O O O Hf O O O O O Hf Hf O O O O Hf O O O Hf Hf O O Hf Hf O O O Hf O Hf O O Hf Hf O Hf O Hf O O O O Nd O O Nd O O O O Nd O O Mo Nd O Mo O Nd O O O O Nd", "tags": "11111101011001100110110011000111111010000000110010101101010001010100000021221212222211112112111112211221111222121222221121212211222221111121221111111111111111111111111", "positions_angstrom": [[10.103, 6.313, 13.253], [6.94, 5.365, 16.599], [9.81, 9.997, 10.997], [1.508, 0.389, 9.782], [10.008, 5.017, 10.957], [9.994, 3.599, 13.113], [4.453, 9.65, 6.849], [10.387, 2.018, 17.712], [8.537, 1.467, 6.4], [8.329, 7.073, 10.745], [2.914, 8.184, 14.169], [7.376, 3.233, 5.088], [0.946, 4.693, 7.089], [7.994, 4.315, 17.245], [6.004, 0.282, 10.795], [6.876, 3.673, 9.011], [5.668, 2.308, 6.612], [7.121, 0.266, 12.089], [1.56, 1.956, 10.295], [7.638, 4.477, 6.128], [7.526, 4.682, 10.074], [6.979, 2.119, 9.449], [7.037, 1.801, 5.873], [3.736, 7.984, 8.908], [1.64, 7.104, 16.681], [10.476, 10.283, 9.602], [4.227, 7.091, 6.501], [0.634, 2.072, 6.681], [2.06, 8.692, 6.983], [0.219, 2.106, 11.213], [4.143, 4.677, 14.708], [3.843, 6.099, 10.672], [5.771, 7.894, 10.66], [1.662, 7.608, 11.392], [7.578, 9.19, 12.125], [10.15, 5.696, 7.113], [7.069, 7.673, 11.632], [1.544, 3.213, 7.419], [5.978, 0.838, 9.26], [6.539, 0.26, 5.496], [0.088, 8.867, 8.815], [5.784, 6.479, 8.478], [7.687, 3.846, 7.626], [4.573, 2.698, 7.738], [2.655, 6.431, 11.8], [4.784, 7.028, 9.696], [0.469, 8.68, 7.233], [9.09, 5.178, 5.988], [6.684, 6.797, 12.898], [5.279, 3.87, 8.653], [6.06, 0.543, 13.289], [10.352, 9.984, 6.457], [2.884, 2.039, 11.2], [9.859, 2.034, 12.584], [9.738, 0.863, 8.588], [0.102, 5.022, 12.476], [5.798, 6.813, 6.871], [8.849, 5.66, 10.077], [4.536, 1.378, 8.694], [9.944, 0.983, 6.987], [3.575, 8.362, 7.319], [4.19, 8.688, 15.053], [6.461, 5.6, 6.042], [10.349, 1.113, 13.826], [6.073, 9.755, 6.712], [8.28, 1.428, 12.28], [9.519, 5.755, 8.606], [6.605, 8.215, 6.56], [3.15, 3.108, 7.078], [6.627, 10.364, 8.128], [1.504, 2.949, 9.006], [10.481, 7.232, 6.716], [4.648, 1.299, 23.095], [10.372, 8.957, 15.121], [1.146, 8.02, 24.485], [1.143, 9.274, 22.902], [10.224, 8.14, 20.149], [6.395, 5.436, 23.384], [4.481, 2.32, 19.903], [1.148, 6.548, 23.097], [6.394, 4.061, 24.855], [8.142, 9.276, 22.902], [9.896, 5.437, 23.385], [4.648, 2.768, 24.486], [4.378, 10.096, 19.063], [1.081, 4.242, 20.722], [9.745, 1.272, 19.508], [2.581, 8.17, 17.438], [8.145, 6.551, 23.094], [8.329, 10.332, 19.172], [2.906, 5.003, 21.213], [1.149, 4.023, 22.905], [6.399, 10.118, 21.141], [2.869, 0.566, 17.233], [9.575, 6.709, 18.977], [1.22, 9.29, 20.827], [2.848, 1.154, 19.194], [2.898, 1.621, 24.912], [2.895, 4.062, 24.863], [1.042, 0.19, 19.327], [8.279, 4.052, 20.801], [9.891, 1.622, 24.912], [2.898, 6.872, 24.913], [6.453, 4.838, 21.251], [0.49, 5.231, 19.054], [4.213, 9.308, 17.076], [8.097, 4.974, 18.855], [6.395, 9.312, 24.86], [8.146, 1.304, 23.086], [4.646, 6.551, 23.093], [4.893, 2.649, 16.396], [9.893, 0.186, 23.385], [4.64, 4.207, 20.557], [6.394, 6.87, 24.912], [9.896, 6.872, 24.911], [4.652, 9.275, 22.9], [4.643, 4.024, 22.904], [2.895, 0.186, 23.385], [2.703, 8.059, 20.788], [7.868, 7.289, 20.046], [1.145, 1.299, 23.102], [4.452, 9.016, 20.807], [4.647, 8.02, 24.484], [5.441, 7.692, 17.225], [2.896, 9.313, 24.854], [8.146, 2.77, 24.481], [0.823, 3.945, 17.482], [7.894, 2.331, 19.962], [8.146, 4.028, 22.899], [6.4, 1.619, 24.909], [8.145, 8.021, 24.486], [9.894, 4.064, 24.856], [6.398, 0.184, 23.384], [3.651, 1.904, 14.036], [1.936, 3.055, 19.193], [6.339, 6.586, 18.619], [8.194, 9.145, 20.766], [5.842, 0.064, 16.731], [1.146, 2.772, 24.489], [2.876, 0.176, 21.177], [2.897, 5.434, 23.389], [9.891, 9.313, 24.857], [9.842, 5.351, 21.249], [5.357, 7.539, 20.035], [1.911, 5.534, 16.873], [5.745, 6.624, 14.927], [1.778, 5.106, 12.273], [5.121, 5.034, 18.887], [10.426, 8.493, 12.598], [3.531, 7.081, 13.108], [1.86, 7.378, 15.083], [9.83, 10.456, 21.291], [7.748, 8.226, 15.058], [6.312, 1.139, 18.854], [2.246, 9.496, 13.489], [7.517, 2.773, 17.135], [3.638, 3.12, 15.302], [0.781, 0.675, 15.887], [8.242, 7.593, 17.631], [8.979, 8.594, 16.203], [0.075, 7.456, 17.192], [6.993, 1.262, 15.381], [10.162, 2.812, 20.772], [1.921, 2.98, 15.981], [8.779, 10.34, 16.548], [9.539, 4.515, 16.785], [3.761, 0.347, 12.223]]}, "structure_after_r2SCAN": {"cell_angstrom": [10.5, 10.5, 30.0], "elements": "O O O O O O O O O O Si O O Si O Si O Si Si Si O O Si O Si Si O O O O O O O O O Si Si Si Si O O O O Si Si Si Si O O O O O O Si O Si Si Si O Si Si O O O Si O O O O O O O O O Hf O O Hf O O O O Hf Hf O Hf Hf O O O O O O O Hf Hf Hf O O O Hf O O O O Hf O O O O O Hf Hf O O O O Hf O O O Hf Hf O O Hf Hf O O O Hf O Hf O O Hf Hf O Hf O Hf O O O O Nd O O Nd O O O O Nd O O Mo Nd O Mo O Nd O O O O Nd", "tags": "11111101011001100110110011000111111010000000110010101101010001010100000021221212222211112112111112211221111222121222221121212211222221111121221111111111111111111111111", "positions_angstrom": [[10.099, 6.254, 13.221], [6.883, 5.232, 16.358], [9.817, 9.993, 10.997], [1.514, 0.38, 9.769], [9.993, 4.964, 10.931], [9.946, 3.553, 13.08], [4.453, 9.65, 6.849], [10.334, 1.924, 17.452], [8.537, 1.467, 6.4], [8.356, 7.076, 10.701], [2.946, 8.085, 13.915], [7.376, 3.233, 5.088], [0.946, 4.693, 7.089], [7.952, 4.195, 16.984], [5.991, 0.237, 10.773], [6.876, 3.673, 9.011], [5.668, 2.308, 6.612], [7.121, 0.207, 12.055], [1.576, 1.947, 10.281], [7.638, 4.477, 6.128], [7.51, 4.688, 10.074], [6.973, 2.119, 9.47], [7.037, 1.801, 5.873], [3.736, 7.984, 8.908], [1.625, 7.008, 16.403], [10.478, 10.284, 9.598], [4.227, 7.091, 6.501], [0.634, 2.072, 6.681], [2.06, 8.692, 6.983], [0.22, 2.089, 11.182], [4.224, 4.555, 14.589], [3.827, 5.963, 10.546], [5.733, 7.847, 10.66], [1.625, 7.403, 11.267], [7.565, 9.135, 12.087], [10.15, 5.696, 7.113], [7.069, 7.624, 11.581], [1.544, 3.213, 7.419], [5.978, 0.838, 9.26], [6.539, 0.26, 5.496], [0.088, 8.867, 8.815], [5.784, 6.479, 8.478], [7.687, 3.846, 7.626], [4.573, 2.698, 7.738], [2.643, 6.254, 11.681], [4.763, 6.985, 9.672], [0.469, 8.68, 7.233], [9.09, 5.178, 5.988], [6.716, 6.676, 12.795], [5.279, 3.87, 8.653], [6.044, 0.483, 13.238], [10.352, 9.984, 6.457], [2.912, 2.049, 11.151], [9.857, 1.995, 12.545], [9.738, 0.863, 8.588], [0.085, 4.958, 12.447], [5.798, 6.813, 6.871], [8.849, 5.641, 10.065], [4.536, 1.378, 8.694], [9.944, 0.983, 6.987], [3.575, 8.362, 7.319], [4.218, 8.577, 14.808], [6.461, 5.6, 6.042], [10.374, 1.09, 13.777], [6.073, 9.755, 6.712], [8.27, 1.372, 12.289], [9.519, 5.755, 8.606], [6.605, 8.215, 6.56], [3.15, 3.108, 7.078], [6.627, 10.364, 8.128], [1.504, 2.949, 9.006], [10.481, 7.232, 6.716], [4.597, 1.145, 22.801], [10.348, 8.888, 14.846], [1.095, 7.866, 24.19], [1.092, 9.12, 22.607], [10.167, 8.027, 19.859], [6.344, 5.281, 23.09], [4.46, 2.185, 19.605], [1.097, 6.394, 22.802], [6.343, 3.906, 24.56], [8.091, 9.122, 22.607], [9.844, 5.283, 23.09], [4.597, 2.614, 24.192], [4.347, 9.978, 18.802], [1.04, 4.115, 20.416], [9.68, 1.16, 19.223], [2.582, 8.042, 17.184], [8.094, 6.397, 22.8], [8.268, 10.211, 18.896], [2.86, 4.864, 20.935], [1.098, 3.868, 22.61], [6.352, 10.004, 20.854], [2.843, 0.415, 16.967], [9.543, 6.592, 18.677], [1.163, 9.172, 20.52], [2.815, 1.028, 18.898], [2.846, 1.466, 24.618], [2.844, 3.907, 24.568], [0.989, 0.073, 19.021], [8.23, 3.922, 20.512], [9.84, 1.468, 24.617], [2.846, 6.718, 24.618], [6.397, 4.71, 20.957], [0.466, 5.117, 18.768], [4.228, 9.181, 16.817], [8.056, 4.846, 18.586], [6.344, 9.158, 24.566], [8.095, 1.15, 22.792], [4.595, 6.396, 22.799], [4.897, 2.441, 16.232], [9.842, 0.032, 23.091], [4.587, 4.07, 20.259], [6.343, 6.715, 24.617], [9.844, 6.718, 24.616], [4.601, 9.121, 22.605], [4.592, 3.869, 22.609], [2.844, 0.032, 23.09], [2.647, 7.943, 20.491], [7.829, 7.165, 19.746], [1.094, 1.144, 22.807], [4.4, 8.875, 20.516], [4.596, 7.866, 24.19], [5.416, 7.546, 16.963], [2.845, 9.159, 24.559], [8.095, 2.616, 24.186], [0.787, 3.847, 17.186], [7.841, 2.206, 19.696], [8.095, 3.874, 22.604], [6.349, 1.465, 24.615], [8.094, 7.866, 24.191], [9.843, 3.909, 24.562], [6.347, 0.029, 23.09], [3.664, 1.818, 13.862], [1.908, 2.932, 18.914], [6.3, 6.439, 18.347], [8.151, 9.016, 20.467], [5.878, -0.1, 16.586], [1.095, 2.617, 24.194], [2.814, 0.052, 20.894], [2.846, 5.279, 23.095], [9.84, 9.159, 24.562], [9.797, 5.217, 20.962], [5.321, 7.408, 19.769], [1.874, 5.428, 16.562], [5.694, 6.497, 14.738], [1.763, 4.961, 12.226], [5.047, 4.907, 18.604], [10.494, 8.376, 12.447], [3.567, 6.918, 12.943], [1.844, 7.336, 14.817], [9.783, 10.334, 21.002], [7.676, 8.171, 14.854], [6.255, 0.978, 18.64], [2.302, 9.378, 13.185], [7.501, 2.643, 16.925], [3.665, 2.996, 15.15], [0.731, 0.537, 15.764], [8.214, 7.463, 17.343], [8.964, 8.494, 15.938], [0.067, 7.361, 16.92], [7.062, 1.103, 15.25], [10.117, 2.692, 20.475], [1.931, 2.815, 15.796], [8.809, 10.249, 16.324], [9.494, 4.425, 16.519], [3.811, 0.339, 12.121]]}, "notes_on_the_results": {"known_limit": "Where our DFT code holds a lanthanide's 4f shell in the core, it uses pslibrary's PAW files with an added f projector. That projector was set by agreement with VASP, so a repeat in VASP isn't wholly independent. "}, "run_times": ["melt and quench of 2 cells with the learned potential PET-MAD, 64 runs (167 atoms): 3,159 to 6,174 s each on 4 vCPUs (AMD EPYC).", "r²SCAN relaxation in our DFT code, 128 runs (167 atoms): 173 to 892 s each on 16 vCPUs (AMD EPYC, Intel Xeon).", "HSE06 single point in our DFT code, 4 runs (167 atoms): 528 to 905 s each on 16 vCPUs (AMD EPYC)."]}